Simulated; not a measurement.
{"formula": "Ag3PdBr2Cl6", "space_group": "C2/m", "property": "a calculation that gave no result", "of": {"calculation": "the spins' linear response", "settings": {"transition": "Curie", "functional": "r2SCAN"}}, "method": {"name": "the spins' linear response, for the crystal as relaxed in r²SCAN", "program": "dft"}, "notes": ["The remaining notes are on the crystal's structure and ground state.", "Without a U, r²SCAN can turn an insulating oxide or halide with moments into a metal.", "r²SCAN can give a metal moments that are too large, or that the real one lacks, and can choose the wrong order."], "caution": "The crystal's structure or ground state is in some doubt; see the notes after the results.", "structure": {"cell": {"a": 13.502, "b": 7.377, "c": 5.771, "beta": 91.4}, "sites": [["Ag", "2a", 0, 0, 0], ["Ag", "4f", 0.25, 0.25, 0.5], ["Pd", "2d", 0, 0.5, 0.5], ["Br", "4i", 0.178, 0, 0.1927], ["Cl", "4i", 0.3622, 0, 0.7364], ["Cl", "8j", 0.0757, 0.2691, 0.729]], "relaxed_in": "r²SCAN", "starting_structure": "a calculated one from the Alexandria database"}, "ground_state": {"method": "r²SCAN", "program": "dft", "energy_above_hull_meV_per_atom": 26, "magnetic_order": "ferromagnetic", "kind_of_order_is_decided_in_this_method": false}, "notes_on_the_results": {"notes": ["The calculation in r²SCAN gave no ordering temperature. The response couldn't be completed, as happens where a moment dies on the finer mesh or the state is unstable, so there are no values.", "The remaining notes are on the crystal's structure and ground state.", "The magnetic order is undecided, since the lowest states are too close to rank with confidence."]}, "run_times": {"this_calculation": ["r²SCAN single point (12 atoms, 48 k-points, spin-polarised, light settings): 18 s on 4 vCPUs (Intel Xeon).", "r²SCAN single point with exchange couplings, stopped by an error (12 atoms, 384 k-points, spin-polarised): 4.8 min on 16 vCPUs (Intel Xeon).", "Together these used 79 vCPU-minutes."]}}